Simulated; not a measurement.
{"formula": "InSbS", "space_group": "Cm", "property": "electric field gradients and quadrupole couplings", "method": {"name": "r²SCAN+rVV10", "program": "dft", "known_error": "In our tests on 74 crystals, 83 quadrupole couplings of various elements lay typically 10% from the measured ones, and within 25% four times in five, though small ones can be far off."}, "notes": ["The gradients are for atoms at rest. Vzz is the tensor's principal value of largest size. A coupling is the size of eQVzz/h, for the isotope's tabulated quadrupole moment Q (Stone, IAEA, INDC(NDS)-0833, 2021). A site's number counts its element's sites in the structure's order.", "Spin–orbit coupling is left out, which can move the gradients at and beside In and Sb. In our tests it moved some heavy elements' by next to nothing, and Bi's in Bi₂Se₃ by over half.", "The remaining notes are on the crystal's structure and ground state.", "Without spin–orbit coupling, a narrow gap in r²SCAN+rVV10 of a compound of Sb, Te, Hg or Tl can be too wide as well as too narrow."], "caution": "The crystal's structure or ground state is in some doubt; see the notes after the results.", "structure": {"cell": {"a": 12.817, "b": 4.022, "c": 7.246, "beta": 116.95}, "sites": [["In", "2a", 0, 0, 0], ["In", "2a", 0.2284, 0, 0.6379], ["Sb", "2a", 0.2304, 0, 0.0294], ["Sb", "2a", 0.8893, 0, 0.2636], ["S", "2a", 0.4455, 0, 0.7499], ["S", "2a", 0.6428, 0, 0.4222]], "relaxed_in": "r²SCAN+rVV10", "starting_structure": "a calculated one from the Alexandria database"}, "values": {"sites": {"In1": {"Vzz_1e21_V_per_m2": -13.4, "asymmetry": 0.44, "isotope": "115In", "quadrupole_coupling_size_MHz": 250, "highest_NQR_line_MHz": 41.0}, "In2": {"Vzz_1e21_V_per_m2": 4.24, "asymmetry": 0.06, "isotope": "115In", "quadrupole_coupling_size_MHz": 79.2, "highest_NQR_line_MHz": 13.2}, "Sb1": {"Vzz_1e21_V_per_m2": -12.7, "asymmetry": 0.22, "Vzz_axis": "at 86° to its shortest bond (to Sb)", "isotope": "121Sb", "quadrupole_coupling_size_MHz": 167, "highest_NQR_line_MHz": 49.7}, "Sb2": {"Vzz_1e21_V_per_m2": -19.1, "asymmetry": 0.24, "Vzz_axis": "along c", "isotope": "121Sb", "quadrupole_coupling_size_MHz": 251, "highest_NQR_line_MHz": 74.4}, "S1": {"Vzz_1e21_V_per_m2": -3.61, "asymmetry": 0.24, "isotope": "33S", "quadrupole_coupling_size_MHz": 6.06, "highest_NQR_line_MHz": 3.06}, "S2": {"Vzz_1e21_V_per_m2": -11.5, "asymmetry": 0.58, "isotope": "33S", "quadrupole_coupling_size_MHz": 19.4, "highest_NQR_line_MHz": 10.2}}}, "ground_state": {"method": "r²SCAN+rVV10", "program": "dft", "energy_above_hull_meV_per_atom": 70, "magnetic_order": "none"}, "notes_on_the_results": {"notes": ["By Löwdin's projections, Sb1's p orbital along the axis of Vzz holds 1.21 electrons, and the two across it 1.06 each on average; Sb2's p orbital along the axis of Vzz holds 1.19 electrons, and the two across it 0.92 each on average. These counts move charge from anions to cations, so they compare only between sites with like neighbours, and to about 0.03 electron. In our tests such counts followed large changes of a gradient, but not always those of about 10%.", "The remaining notes are on the crystal's structure and ground state.", "The crystal lies 70 meV per atom above another structure of this formula, one from our own calculations in space group Pnma."]}, "run_times": {"this_property": ["r²SCAN+rVV10 single point with electric field gradients (6 atoms, 240 k-points): 21 s on 4 vCPUs (AMD EPYC).", "r²SCAN+rVV10 single point (6 atoms, 240 k-points): 28 s on 4 vCPUs (AMD EPYC).", "Together these used 3.3 vCPU-minutes."]}}